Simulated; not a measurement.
{"formula": "C18H20Au2N8", "space_group": "P-1", "property": "spin–orbit splittings at the band edges", "method": {"name": "r²SCAN with spin–orbit coupling", "program": "dft", "known_error": "In our tests on 11 semiconductors with no atom heavier than tellurium, r²SCAN's split-off energies were typically 5% under the measured ones (in Carrier and Wei, arXiv:cond-mat/0403409), while its gaps are usually too narrow, and its spin splittings have had only one test against measurement (Sakano et al., arXiv:1205.3005)."}, "notes": ["The bands, and so the gap, were made self-consistent with spin–orbit coupling, with no atom moved.", "The crystal has an inversion, which with time reversal keeps every level twofold, so no band's spins are split.", "Coordinates of k are in the reciprocal axes of the conventional cell.", "The remaining notes are on the crystal's structure and ground state.", "In a crystal of molecules, the gap in r²SCAN+rVV10 was typically 35 to 45% narrower than by G₀W₀ in our tests."], "caution": "The crystal's structure or ground state is in some doubt; see the notes after the results.", "values": {"r²SCAN_gap_without_the_coupling_eV": 3.07, "r²SCAN_gap_with_the_coupling_eV": 2.97, "valence_top_at": "zone-boundary point k = (0, 0.5, 0)", "conduction_bottom_at": "zone-boundary point k = (0, 0.5, 0)", "valence_spin_splitting_meV": 0, "valence_spin_splitting_coefficient_α_eV_Å": 0, "conduction_spin_splitting_meV": 0, "conduction_spin_splitting_coefficient_α_eV_Å": 0}, "structure": {"cell": {"a": 6.813, "b": 6.831, "c": 10.79, "alpha": 93.93, "beta": 96.33, "gamma": 70.02}, "sites": [["Au", "2i", 0.2788, 0.0607, 0.4177], ["C", "2i", 0.045, 0.6458, 0.0851], ["C", "2i", 0.1088, 0.2045, 0.5552], ["C", "2i", 0.1438, 0.2995, 0.9888], ["C", "2i", 0.1893, 0.4448, 0.074], ["C", "2i", 0.2367, 0.8042, 0.8253], ["C", "2i", 0.2258, 0.6295, 0.7329], ["C", "2i", 0.3941, 0.9353, 0.2598], ["C", "2i", 0.3911, 0.3856, 0.1514], ["C", "2i", 0.5929, 0.4246, 0.3474], ["N", "2i", -0.0155, 0.2951, 0.6229], ["N", "2i", 0.3968, 0.4532, 0.2686], ["N", "2i", 0.4373, 0.8686, 0.1606], ["N", "2i", 0.439, 0.7349, 0.8993], ["H", "2i", 0.0826, 0.7587, 0.1498], ["H", "2i", 0.1142, 0.8421, 0.8889], ["H", "2i", 0.2579, 0.5407, 0.3038], ["H", "2i", 0.0782, 0.6763, 0.6738], ["H", "2i", 0.2553, 0.1433, 0.9826], ["H", "2i", 0.2208, 0.9453, 0.7766], ["H", "2i", 0.2348, 0.4926, 0.783], ["H", "2i", 0.4498, 0.7745, 0.9927], ["H", "2i", 0.5764, 0.57, 0.4011], ["H", "2i", 0.6167, 0.3011, 0.4132]], "relaxed_in": "r²SCAN+rVV10", "starting_structure": "a measured one from the Crystallography Open Database"}, "ground_state": {"method": "r²SCAN+rVV10", "program": "dft", "energy_above_hull_meV_per_atom": 196, "magnetic_order": "none"}, "notes_on_the_results": {"notes": ["Without the coupling, neither edge is a threefold level that lies clear of the other bands, so no split-off energy is given.", "The remaining notes are on the crystal's structure and ground state.", "The crystal's relaxation moved far from the starting structure.", "Its volume ends 9% smaller and its cell's b ends 7% shorter than in the measured structure from which it began. The calculation leaves out thermal and zero-point expansion."]}, "run_times": {"this_property": ["r²SCAN single point, 2 runs (48 atoms): 13 s (24 k-points) and 31 s (90 k-points) on 16 vCPUs (Intel Xeon).", "r²SCAN single point with band energies, 2 runs (48 atoms, 24 k-points): 14 s (bands at 25 k-points) and 21 s (bands at 91 k-points) on 16 vCPUs (Intel Xeon).", "r²SCAN+SOC single point with band energies (48 atoms, 24 k-points, with a search for the band edges over many further k-points): 52 s on 16 vCPUs (Intel Xeon).", "Together these used 35 vCPU-minutes."]}}